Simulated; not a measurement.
{"formula": "TlAgHg2Cl8", "space_group": "P-1", "property": "effective masses", "method": {"name": "r²SCAN+rVV10 without spin–orbit coupling or phonons, as the bare bands' conductivity masses, averaged over each edge's carriers at 300 K", "program": "The DFT code and BoltzTraP2 26.3.1"}, "notes": ["A carrier's mass is the harmonic mean over directions.", "The distance to the next band is the least at one k-point, among the states within 0.1 eV of the edge.", "Coordinates of k are in the reciprocal axes of the conventional cell.", "The remaining notes are on the crystal's structure and ground state.", "r²SCAN+rVV10 puts Cu's and Ag's filled d levels too high, so such a compound's gap is typically 1 to 2 eV too narrow, and can close."], "caution": "Some of these results are doubtful; see the notes after them.", "values": {"electron_mass_mₑ": 0.9, "electron_masses_by_direction_mₑ": {"at 24° from [111]": 0.73, "at 15° from c": 0.84, "at 6° from [1−10]": 1.3}, "electron_mass_within_layers_mₑ": 0.79, "electron_density_of_states_mass_mₑ": 0.88, "effective_density_of_conduction_states_at_300_K_per_cm3": 2.1e+19, "conduction_bottom_at": "Γ", "distance_to_the_next_conduction_band_eV": 1.62, "hole_mass_mₑ": 2.5, "hole_masses_by_direction_mₑ": {"at 2° from c": 1.0, "at 6° from [1−10]": 6.7, "at 12° from [110]": 22}, "hole_mass_within_layers_mₑ": 1.9, "hole_density_of_states_mass_mₑ": 3.8, "effective_density_of_valence_states_at_300_K_per_cm3": 1.9e+20, "valence_top_at": "zone-boundary point k = (0.5, 0, 0)", "distance_to_the_next_valence_band_eV": 0.34}, "structure": {"cell": {"a": 6.235, "b": 6.593, "c": 7.79, "alpha": 92.82, "beta": 99.6, "gamma": 91.28}, "sites": [["Tl", "1a", 0, 0, 0], ["Ag", "1b", 0, 0, 0.5], ["Hg", "2i", 0.4853, 0.4919, 0.2548], ["Cl", "2i", 0.2313, 0.8588, 0.7823], ["Cl", "2i", 0.252, 0.8734, 0.2611], ["Cl", "2i", 0.2396, 0.3637, 0.0025], ["Cl", "2i", 0.2471, 0.3651, 0.5152]], "relaxed_in": "r²SCAN+rVV10", "starting_structure": "a calculated one from the Alexandria database"}, "ground_state": {"method": "r²SCAN+rVV10", "program": "dft", "energy_above_hull_meV_per_atom": 24, "magnetic_order": "none"}, "notes_on_the_results": {"notes": ["The gap of these bands, 0.95 eV, is well under HSE06's with spin–orbit coupling, 1.87, so their edges may be other states than the real ones, or have other shapes."], "on_the_method": {"known_error": "These bands' gap is far from HSE06's, which our tests don't cover, and a light band's mass can then be off by a factor of two or more."}}, "run_times": {"this_property": ["r²SCAN+rVV10 single point with band energies, 5 runs (12 atoms, 75 k-points): from 20 s (bands at 91 k-points) to 29 s (bands at 320 k-points) on 16 vCPUs (Intel Xeon), summing to 1.9 min.", "BoltzTraP2, band interpolation and Boltzmann transport (12 atoms, 3 bands, 616 irreducible k-points): 6 s on 4 vCPUs (AMD EPYC).", "Together these used 32 vCPU-minutes."]}}